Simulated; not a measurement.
{"formula": "CaP", "space_group": "P-62m", "property": "point defect", "of": {"defect": "C on P's site", "site": ["P", "2e", 0, 0, 0.3042]}, "method": {"name": "HSE06 supercell at one k-point, with the atoms held where r²SCAN left them after a search in PBEsol, and corrected for its size", "program": "VASP 6.6.1, with our DFT code for the band gap and the permittivities, and pydefect 0.10.1 for the correction"}, "notes": ["Each charge's spin was chosen at a k-point that splits degenerate levels, and in PBEsol unless another came close there, so a higher one may be the true one. Only the nearest neighbours are listed, so longer bonds may be left out."], "values": {"host_band_gap_eV": 1.0, "stable_charges": [1, 0, -1], "transition_levels": [{"charges": "+1/0", "above_valence_band_eV": 0.33, "below_conduction_band_eV": 0.67}, {"charges": "0/-1", "above_valence_band_eV": 0.82, "below_conduction_band_eV": 0.18}]}, "structure": {"cell": {"a": 7.638, "c": 5.724}, "sites": [["Ca", "3f", 0.3083, 0, 0], ["Ca", "3g", 0.6428, 0, 0.5], ["P", "2e", 0, 0, 0.3042], ["P", "4h", "1/3", "2/3", 0.2007]], "relaxed_in": "r²SCAN", "starting_structure": "a calculated one from the Materials Project"}, "ground_state": {"method": "r²SCAN", "program": "our DFT code", "energy_above_hull_meV_per_atom": 0, "magnetic_order": "none"}, "notes_on_the_results": {"notes": ["Charges from +1 to −1 were calculated, in a supercell of 48 atoms whose images lie 9.5 Å apart. There, at one mean-value k-point, away from Γ, VASP relaxed 13 defect structures with PBEsol, and then, with r²SCAN, the best at each charge that the defect held. A relaxation stops, often at its first step in the second functional, once it is predicted to gain under 4 meV more in the first or 8 meV in the second, and that gain is counted. One that runs out of steps may have up to 50 meV left. The size correction (after Kumagai and Oba) uses a static permittivity of 10.0 to 15.3 by axis. Of two sites it is on the one that is lowest at a charge of −1, by 0.18 eV in PBEsol. Its other charges were started only there, and on another site its levels may differ.", "VASP then ran HSE06 on four of the defect's structures and on the perfect cell, with the atoms held. Those are the states that were stable in r²SCAN or might become so, and the hybrid hasn't tested any other charge. The valence-band top is the perfect cell's highest level, moved by r²SCAN's step from its k-point to the true top, and the gap of 1.0 eV is HSE06's by our DFT code.", "As the Fermi level rises through the gap, the defect's charge goes from +1 to 0, then −1. (+1/0) lies 0.33 eV above the valence-band top and 0.67 eV below the conduction-band bottom. (0/−1) lies 0.82 eV above the valence-band top and 0.18 eV below the conduction-band bottom.", "Counting from the valence-band top, the study from r²SCAN's energies, in the same gap, has (+1/0) at 0.33 eV; (0/−1) at 0.79 eV.", "At a charge of −1, it has 1 P at 1.92 Å, where P had 1 P at 2.24 Å. At a charge of 0, with one unpaired electron and 57% of the atoms' spin on one C, it has 1 P at 1.82 Å, where P had 1 P at 2.24 Å. At a charge of +1, with two unpaired electrons and 55% of the atoms' spin on one C, it has 1 P at 1.76 Å, where P had 1 P at 2.24 Å.", "In the study in r²SCAN, the last electron at a charge of −1 is bound hardly more deeply, if at all, than one that traps itself in the perfect crystal, which gains at least 0.18 eV with its self-interaction avoided. So it may belong or pass to the host, and that charge may not be stable.", "The remaining notes are on the crystal's structure and ground state.", "At its size, the gap in r²SCAN is typically 20 to 40% too narrow, by our tests, and can be under half the real one."], "on_the_method": {"known_error": "Only two deep acceptors' levels were checked, which were 0.06 and 0.13 eV deeper than measured."}}, "run_times": {"this_property": ["Our DFT code, r²SCAN single point (12 atoms, 36 k-points): 12 s on 4 vCPUs (Intel Xeon).", "Our DFT code, HSE06 single point with band energies (12 atoms, 80 k-points, bands at 2 k-points): 78 s on 16 vCPUs (Intel Xeon).", "Our DFT code, r²SCAN single point with band energies (12 atoms, 80 k-points, bands at 4 k-points): 11 s on 4 vCPUs (Intel Xeon).", "Our DFT code, r²SCAN DFPT Γ-point phonons, permittivity and Born charges with their ground state (12 atoms, 96 k-points, 288-point k-mesh for the density and further k-points of its own for the field's response): 81 s on 16 vCPUs (AMD EPYC).", "pydefect, finite-size charge corrections, 38 runs: 2 to 5 s each on 4 vCPUs (AMD EPYC), summing to 87 s.", "Its runs, timed or not, include those on the perfect crystal, and the semilocal search for the defect's structures."]}}